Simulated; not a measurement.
{"formula": "YbH2", "space_group": "P6_3/mmc", "property": "plasma frequency and Fermi velocity", "method": {"name": "r²SCAN", "program": "The DFT code and BoltzTraP2 26.3.1", "known_error": "In our tests on 28 metals, its plasma frequencies missed the measured ones by 13% in the median and were mostly too high, most of all in the magnets Fe and FeSn, at 1.7 and 2.6 times the measured."}, "notes": ["BoltzTraP2 interpolated the bands from 252 irreducible k-points. The sums over the Fermi surface are at 300 K, without spin–orbit coupling. The plasma frequency is Drude's, unscreened. All electrons are taken to have one mean free path λ, which isn't calculated. Correlations that make electrons heavier are left out.", "The remaining notes are on the crystal's structure and ground state.", "r²SCAN binds trivalent Yb too weakly, by about 0.6 eV for each Yb atom beyond its usual error, and divalent YbCl₂ by 0.4, in our tests against measurement."], "caution": "Some of these results are doubtful; see the notes after them.", "structure": {"cell": {"a": 3.727, "c": 5.21}, "sites": [["Yb", "2c", "1/3", "2/3", 0.25], ["H", "2a", 0, 0, 0], ["H", "2d", "1/3", "2/3", 0.75]], "relaxed_in": "r²SCAN", "starting_structure": "a calculated one from the Open Quantum Materials Database"}, "values": {"plasma_frequency_eV": 1.67, "rms_fermi_velocity_1e5_m_per_s": 2.94, "resistivity_times_mean_free_path_1e-16_ohm_m2": 52.3, "lowest_plasma_frequency_eV": 1.38, "highest_plasma_frequency_eV": 1.8, "resistivity_times_mean_free_path_along_best_axis_1e-16_ohm_m2": 44.8, "resistivity_times_mean_free_path_along_worst_axis_1e-16_ohm_m2": 78.9}, "ground_state": {"method": "r²SCAN", "program": "dft", "energy_above_hull_meV_per_atom": 58, "magnetic_order": "none"}, "notes_on_the_results": {"notes": ["The plasma frequency is 1.80 eV in the ab plane and 1.38 along c, with a root mean square of 1.67. On their own k-mesh, these sums have 0.13 states per eV and atom at the Fermi level.", "The resistivity times λ is 44.8 × 10⁻¹⁶ Ω m² in the ab plane and 78.9 along c, with a harmonic mean of 52.3.", "r²SCAN puts ytterbium's filled 4f states too high, so the real crystal may be a semiconductor, with no Fermi surface.", "The remaining notes are on the crystal's structure and ground state.", "The crystal lies 58 meV per atom above another structure of this formula, one from the Materials Project in space group Fm-3m.", "r²SCAN puts ytterbium's filled 4f states too high, which often closes a gap. In that functional the crystal's electrons nearly fill whole bands, so the real one may well be a semiconductor.", "Spin–orbit coupling takes the ground state's density of states at the Fermi level from 0.13 to 0.26 per eV per atom."]}, "run_times": {"this_property": ["r²SCAN single point with band energies, 3 runs (6 atoms, 968 k-points): from 8 s (bands at 100 k-points) to 9 s (bands at 320 k-points) on 4 vCPUs (AMD EPYC), summing to 25 s.", "BoltzTraP2, band interpolation and Boltzmann transport, 2 runs (6 atoms, 10 bands): 12 s (100 irreducible k-points) and 15 s (252 irreducible k-points) on 4 vCPUs (AMD EPYC).", "Together these used 3.5 vCPU-minutes."]}}